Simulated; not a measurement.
{"material": "Pt₃Sn(111) on SiO₂(001) (α-cristobalite structure)", "family": "metal films on oxides and halides", "design": {"metal": "Pt3Sn(111)", "substrate": "cristobalite-SiO2(001)"}, "interface": "Pt₃Sn(111) on SiO₂(001) (α-cristobalite structure)", "metal_structure": "L1₂", "model": "A clean film on a clean face, at 0 K. It is strained to a common cell with at least six of its atoms to a layer, and never to a smaller one or a multiple of that, even where the two lattices match, so it usually meets the face at many different sites. The work of adhesion is the work to part them, or twice the metal's surface energy if that is less. The contact angle follows from it by the Young–Dupré equation.", "method": "r²SCAN+rVV10 with PAW, in the DFT code. The learned potential PET-MAD searched for the face's reconstruction and the film's placing, and DFT relaxed the lowest that it found, with the ceramic's lower half held and the film's outer layers rigid. There is no dipole correction. The film was laid on two reconstructions. The first is from a search of the face's smallest cell, and the second is the lowest that fits this cell from further searches, of larger cells too. The work is counted from the more stable interface, which is the first, to the lower of the two bare slabs and of the two free films. The structures, the distances and the work before the sides relax are that interface's. The ceramic's surface energy is that of the lowest reconstruction that PET-MAD found in short searches of the face's smallest cell and of larger ones, by r²SCAN+rVV10, with its own PAW datasets and a smooth cutoff centred on 540 eV. It was relaxed on the slab's top, and the underside's share was taken off, so that the value is for a slab with it on both faces. A longer search might lower it. Each material's crystal, the ceramic's surface energy and the metal's were calculated once beforehand, and aren't among this design's timed runs. The crystals are from the DFT code, and a surface energy whose method isn't given above is from the DFT code.", "check_against_measurements": {"summary": "The work of adhesion was compared with published wetting, mostly read at second hand (Harding 1970, Ogino 1973, Li 1992, Gladkikh 2015, and others). Nearly all is of liquid drops, whose works were divided by 0.78, the median ratio of the liquids' measured tensions to the calculated surface energies. On 46 pairs, changes were 0.73 J/m² off, against 0.84 for predicting none, but changes of substrate alone were no better than predicting none, and Fe, Co and Ni on silica came out about 1 J/m² too low. So the least change is supported only for a change of metal. A single contact angle, fitted to all pairs, does better, at 0.60. Pairs that reacted in the laboratory were left out, though some are allowed here, such as Ti on MgO. The angle was not scored, and the height and the barrier are unchecked. Three pairs that were found later, on Y₂O₃ and BaTiO₃, were missed by 0.4 to 0.6 J/m², and leave those figures nearly as they are. Only 16 of the listed crystals were compared, so the rest are unchecked, as are films of Sb, Bi and compounds.", "properties": {"work of adhesion": {"bar": "missed, with an error in a change of 0.73 J/m² where at most 0.45 was allowed, and 73% of signs right where 80% were needed", "least_change_taken_as_resolved": "0.8 J/m²"}}, "failed": {"a work of adhesion's change between two substrates": "an error in a change of 0.68 J/m², against a bar of 0.45 and 0.60 for predicting no change"}}, "warnings": ["The film is perfectly ordered, and none of its elements is let gather at a face. Its contact angle is only formal."], "caution": "Some of these results are doubtful; see the notes after them.", "work_of_adhesion_J_per_m2": 0.41, "work_to_part_J_per_m2": 0.41, "work_to_part_before_sides_relax_J_per_m2": 2.9, "work_to_part_by_PET_MAD_J_per_m2": null, "given_back_as_sides_relax_J_per_m2": null, "contact_angle_degrees": 139, "metal_surface_energy_J_per_m2": 1.71, "ceramic_surface_energy_mean_of_both_faces_J_per_m2": 0.92, "first_layer_above_highest_ceramic_atom_angstrom": 1.22, "first_layer_to_nearest_ceramic_atom": {"Pt–O": {"least_angstrom": 2.37, "mean_angstrom": 3.22, "film_atoms": 15, "film_atoms_near_the_least": 1, "near_means_within_angstrom": 0.35}, "Pt–Si": {"least_angstrom": 2.29, "mean_angstrom": 3.24, "film_atoms": 15, "film_atoms_near_the_least": 5, "near_means_within_angstrom": 0.35}, "Sn–O": {"least_angstrom": 1.99, "mean_angstrom": 2.03, "film_atoms": 5, "film_atoms_near_the_least": 5, "near_means_within_angstrom": 0.35}, "Sn–Si": {"least_angstrom": 2.95, "mean_angstrom": 3.02, "film_atoms": 5, "film_atoms_near_the_least": 5, "near_means_within_angstrom": 0.35}}, "in_the_top_angstrom_of_a_cell_of_the_bare_face": "2 O and 1 Si, for the reconstruction under the film", "area_angstrom2": 143.9, "film_principal_strains": [0.0363, -0.0028], "angle_as_laid_between_film_shortest_in_plane_bond_and_face_shortest_repeat_degrees": 0.0, "k_mesh": [3, 2, 1], "electron_barrier_with_HSE06_edges_eV": 4.2, "ceramic_HSE06_gap_on_its_mesh_eV": 7.63, "barrier_range_over_the_middle_atoms_eV": 0.36, "barrier_definition": "The bulk's HSE06 conduction edge, lined up on the electrostatic potential at the slab's middle atoms, less the slab's r²SCAN+rVV10 Fermi level. The range is the span of those atoms' line-ups. That span is between single sites of a thin, relaxed slab, and isn't the mean's error. In 173 test designs the innermost atoms alone moved the mean by at most about 0.25 eV.", "crystals": ["SiO₂ is indexed in P41212, with a = 4.897 Å, c = 6.746 Å, as DFT relaxed it. It started from the Crystallography Open Database's entry 9009686, which PET-MAD relaxed first.", "Pt₃Sn is indexed in Pm-3m, with a = 4.010 Å, as DFT relaxed it. It started from the Crystallography Open Database's entry 1523555, which PET-MAD relaxed first."], "structure_relaxed_by_PET_MAD": {"cell_angstrom": [[-9.794, 0.0, 0.0], [-4.897, -14.691, 0.0], [0.0, 0.0, 32.695]], "elements": ["O", "O", "O", "O", "O", "O", "Si", "Si", "Si", "Si", "Si", "Si", "O", "O", "O", "O", "O", "O", "O", "O", "O", "O", "O", "O", "Si", "Si", "Si", "Si", "Si", "Si", "O", "O", "O", "O", "O", "O", "O", "O", "O", "O", "O", "O", "Si", "Si", "Si", "Si", "Si", "Si", "O", "O", "O", "O", "O", "O", "O", "O", "O", "O", "O", "O", "Si", "Si", "Si", "Si", "Si", "Si", "O", "O", "O", "O", "O", "O", "O", "O", "O", "O", "O", "O", "Si", "Si", "Si", "Si", "Si", "Si", "O", "O", "O", "O", "O", "O", "O", "O", "O", "O", "O", "O", "Si", "Si", "Si", "Si", "Si", "Si", "O", "O", "O", "O", "O", "O", "O", "O", "O", "O", "O", "O", "Si", "Si", "Si", "Si", "Si", "Si", "O", "O", "O", "O", "O", "O", "O", "O", "O", "O", "O", "O", "Si", "Si", "Si", "Si", "Si", "Si", "O", "O", "O", "O", "O", "O", "Pt", "Pt", "Pt", "Pt", "Pt", "Pt", "Pt", "Pt", "Pt", "Pt", "Pt", "Pt", "Pt", "Pt", "Pt", "Sn", "Sn", "Sn", "Sn", "Sn", "Pt", "Pt", "Pt", "Pt", "Pt", "Pt", "Pt", "Pt", "Pt", "Pt", "Pt", "Pt", "Pt", "Pt", "Pt", "Sn", "Sn", "Sn", "Sn", "Sn", "Pt", "Pt", "Pt", "Pt", "Pt", "Pt", "Pt", "Pt", "Pt", "Pt", "Pt", "Pt", "Pt", "Pt", "Pt", "Sn", "Sn", "Sn", "Sn", "Sn", "Pt", "Pt", "Pt", "Pt", "Pt", "Pt", "Pt", "Pt", "Pt", "Pt", "Pt", "Pt", "Pt", "Pt", "Pt", "Sn", "Sn", "Sn", "Sn", "Sn"], "positions_angstrom": [[-8.647, -8.192, 5.5], [-8.647, -3.295, 5.5], [-3.75, -8.192, 5.5], [-3.75, -3.295, 5.5], [-8.647, -13.089, 5.5], [-13.544, -13.089, 5.5], [-8.253, -6.908, 6.191], [-8.253, -2.01, 6.191], [-3.356, -6.908, 6.191], [-3.356, -2.01, 6.191], [-8.253, -11.804, 6.191], [-13.15, -11.804, 6.191], [-6.782, -6.283, 6.319], [-6.782, -1.386, 6.319], [-11.679, -6.283, 6.319], [-1.885, -1.386, 6.319], [-6.782, -11.18, 6.319], [-11.679, -11.18, 6.319], [-9.192, -6.017, 7.143], [-9.192, -1.12, 7.143], [-4.295, -6.017, 7.143], [-4.295, -1.12, 7.143], [-9.192, -10.914, 7.143], [-4.295, -10.914, 7.143], [-5.844, -5.825, 7.555], [-5.844, -0.928, 7.555], [-10.741, -5.825, 7.555], [-0.948, -0.928, 7.555], [-5.844, -10.722, 7.555], [-10.741, -10.722, 7.555], [-6.076, -9.189, 7.981], [-6.076, -4.292, 7.981], [-10.973, -9.189, 7.981], [-10.973, -4.292, 7.981], [-6.076, -14.086, 7.981], [-10.973, -14.086, 7.981], [-6.191, -6.736, 8.854], [-6.191, -1.839, 8.854], [-11.088, -6.736, 8.854], [-1.294, -1.839, 8.854], [-6.191, -11.633, 8.854], [-11.088, -11.633, 8.854], [-6.425, -8.278, 9.265], [-6.425, -3.381, 9.265], [-11.322, -8.278, 9.265], [-1.528, -3.381, 9.265], [-6.425, -13.175, 9.265], [-11.322, -13.175, 9.265], [-7.975, -8.481, 9.672], [-7.975, -3.584, 9.672], [-3.078, -8.481, 9.672], [-3.078, -3.584, 9.672], [-7.975, -13.378, 9.672], [-12.872, -13.378, 9.672], [-5.525, -8.657, 10.552], [-5.525, -3.76, 10.552], [-10.422, -8.657, 10.552], [-10.422, -3.76, 10.552], [-5.525, -13.554, 10.552], [-10.422, -13.554, 10.552], [-8.875, -8.873, 10.955], [-8.875, -3.976, 10.955], [-3.978, -8.873, 10.955], [-3.978, -3.976, 10.955], [-8.875, -13.77, 10.955], [-13.772, -13.77, 10.955], [-8.647, -5.522, 11.356], [-8.647, -0.625, 11.356], [-3.75, -5.522, 11.356], [-3.75, -0.625, 11.356], [-8.647, -10.418, 11.356], [-3.75, -10.418, 11.356], [-8.447, -7.972, 12.224], [-8.524, -3.083, 12.245], [-3.61, -7.967, 12.235], [-3.621, -3.058, 12.24], [-8.537, -12.84, 12.249], [-13.412, -12.87, 12.236], [-8.212, -6.423, 12.609], [-8.289, -1.537, 12.629], [-3.396, -6.428, 12.672], [-3.427, -1.515, 12.686], [-8.341, -11.288, 12.688], [-13.228, -11.327, 12.667], [-6.678, -6.119, 12.99], [-6.742, -1.331, 13.004], [-11.647, -6.238, 13.119], [-1.907, -1.304, 13.192], [-6.828, -11.043, 13.188], [-11.706, -11.101, 13.134], [-9.11, -6.05, 13.878], [-9.185, -1.137, 13.898], [-4.316, -6.119, 13.971], [-4.377, -1.149, 13.949], [-9.283, -10.82, 13.916], [-4.367, -11.02, 13.942], [-5.868, -5.883, 14.372], [-5.936, -0.976, 14.353], [-10.638, -5.87, 14.328], [-0.904, -0.963, 14.416], [-5.872, -10.778, 14.465], [-10.815, -10.725, 14.426], [-5.944, -9.266, 15.011], [-6.013, -4.379, 14.932], [-11.228, -9.244, 14.93], [-10.85, -4.32, 14.716], [-6.009, -14.136, 14.9], [-11.163, -14.153, 14.8], [-6.483, -6.83, 15.524], [-6.39, -1.926, 15.576], [-10.804, -6.775, 15.641], [-1.092, -1.914, 15.706], [-6.27, -11.715, 15.716], [-10.995, -11.728, 15.669], [-6.449, -8.295, 16.197], [-6.394, -3.422, 16.173], [-11.281, -8.211, 16.178], [-1.36, -3.466, 16.041], [-6.399, -13.245, 16.19], [-11.319, -13.232, 16.124], [-7.864, -8.827, 16.76], [-7.809, -3.809, 16.815], [-2.968, -7.884, 16.741], [-2.921, -3.63, 16.414], [-7.892, -13.581, 16.675], [-12.813, -13.194, 16.729], [-5.458, -8.184, 17.47], [-5.306, -3.49, 17.388], [-10.368, -8.818, 17.372], [-10.309, -3.965, 17.322], [-5.456, -13.523, 17.471], [-10.372, -13.829, 17.292], [-8.943, -9.51, 17.76], [-8.86, -4.504, 17.827], [-3.917, -8.294, 17.989], [-3.825, -2.831, 17.482], [-8.899, -14.443, 17.604], [-13.713, -13.809, 17.926], [-8.742, -6.122, 17.811], [-8.529, -0.714, 18.053], [-3.232, -2.984, 18.991], [-3.9, -1.277, 17.073], [-8.94, -11.125, 17.718], [-3.57, -9.853, 18.294], [-15.939, -17.38, 20.403], [-21.09, -14.51, 20.453], [-20.883, -26.288, 20.441], [-16.2, -23.258, 20.447], [-21.01, -20.456, 20.423], [-16.059, -20.395, 20.403], [-20.995, -17.514, 20.49], [-15.847, -14.481, 20.362], [-25.846, -26.313, 20.466], [-20.778, -23.339, 20.369], [-23.417, -18.812, 20.164], [-18.451, -14.469, 19.9], [-13.571, -13.014, 20.164], [-23.393, -24.011, 20.127], [-18.525, -21.833, 20.102], [-18.617, -19.083, 20.313], [-13.561, -16.055, 19.961], [-18.451, -11.944, 19.59], [-18.476, -24.94, 20.235], [-23.433, -21.462, 19.742], [-19.145, -17.43, 22.53], [-14.265, -14.522, 22.612], [-24.001, -26.215, 22.55], [-19.163, -23.33, 22.607], [-14.286, -20.376, 22.583], [-19.21, -20.427, 22.646], [-14.335, -17.408, 22.612], [-19.211, -14.519, 22.595], [-19.17, -26.288, 22.64], [-24.152, -23.292, 22.67], [-16.793, -18.897, 22.61], [-21.652, -15.992, 22.663], [-16.768, -13.086, 22.636], [-16.756, -24.803, 22.66], [-21.691, -21.905, 22.641], [-21.71, -18.944, 22.615], [-16.843, -15.922, 22.464], [-11.86, -13.041, 22.636], [-21.682, -24.76, 22.529], [-16.798, -21.814, 22.593], [-17.57, -20.378, 24.88], [-22.467, -17.439, 24.88], [-17.57, -14.501, 24.88], [-17.57, -26.254, 24.88], [-22.467, -23.316, 24.88], [-17.57, -17.439, 24.88], [-12.673, -14.501, 24.88], [-22.467, -26.254, 24.88], [-17.57, -23.316, 24.88], [-22.467, -20.377, 24.88], [-20.019, -18.908, 24.88], [-15.122, -15.97, 24.88], [-20.019, -13.032, 24.88], [-20.019, -24.785, 24.88], [-15.122, -21.847, 24.88], [-15.122, -18.908, 24.88], [-20.019, -15.97, 24.88], [-15.122, -13.032, 24.88], [-24.916, -24.785, 24.88], [-20.019, -21.846, 24.88], [-15.938, -17.439, 27.195], [-20.835, -14.501, 27.195], [-20.835, -26.254, 27.195], [-15.938, -23.316, 27.195], [-20.835, -20.378, 27.195], [-15.938, -20.377, 27.195], [-20.835, -17.439, 27.195], [-15.938, -14.501, 27.195], [-25.732, -26.254, 27.195], [-20.835, -23.316, 27.195], [-23.283, -18.908, 27.195], [-18.386, -15.97, 27.195], [-13.49, -13.032, 27.195], [-23.283, -24.785, 27.195], [-18.386, -21.847, 27.195], [-18.386, -18.908, 27.195], [-13.49, -15.97, 27.195], [-18.386, -13.032, 27.195], [-18.386, -24.785, 27.195], [-23.283, -21.846, 27.195]]}, "structure_relaxed_by_DFT": {"cell_angstrom": [[-9.794, 0.0, 0.0], [-4.897, -14.691, 0.0], [0.0, 0.0, 32.695]], "elements": ["O", "O", "O", "O", "O", "O", "Si", "Si", "Si", "Si", "Si", "Si", "O", "O", "O", "O", "O", "O", "O", "O", "O", "O", "O", "O", "Si", "Si", "Si", "Si", "Si", "Si", "O", "O", "O", "O", "O", "O", "O", "O", "O", "O", "O", "O", "Si", "Si", "Si", "Si", "Si", "Si", "O", "O", "O", "O", "O", "O", "O", "O", "O", "O", "O", "O", "Si", "Si", "Si", "Si", "Si", "Si", "O", "O", "O", "O", "O", "O", "O", "O", "O", "O", "O", "O", "Si", "Si", "Si", "Si", "Si", "Si", "O", "O", "O", "O", "O", "O", "O", "O", "O", "O", "O", "O", "Si", "Si", "Si", "Si", "Si", "Si", "O", "O", "O", "O", "O", "O", "O", "O", "O", "O", "O", "O", "Si", "Si", "Si", "Si", "Si", "Si", "O", "O", "O", "O", "O", "O", "O", "O", "O", "O", "O", "O", "Si", "Si", "Si", "Si", "Si", "Si", "O", "O", "O", "O", "O", "O", "Pt", "Pt", "Pt", "Pt", "Pt", "Pt", "Pt", "Pt", "Pt", "Pt", "Pt", "Pt", "Pt", "Pt", "Pt", "Sn", "Sn", "Sn", "Sn", "Sn", "Pt", "Pt", "Pt", "Pt", "Pt", "Pt", "Pt", "Pt", "Pt", "Pt", "Pt", "Pt", "Pt", "Pt", "Pt", "Sn", "Sn", "Sn", "Sn", "Sn", "Pt", "Pt", "Pt", "Pt", "Pt", "Pt", "Pt", "Pt", "Pt", "Pt", "Pt", "Pt", "Pt", "Pt", "Pt", "Sn", "Sn", "Sn", "Sn", "Sn", "Pt", "Pt", "Pt", "Pt", "Pt", "Pt", "Pt", "Pt", "Pt", "Pt", "Pt", "Pt", "Pt", "Pt", "Pt", "Sn", "Sn", "Sn", "Sn", "Sn"], "positions_angstrom": [[-8.647, -8.192, 5.5], [-8.647, -3.295, 5.5], [-3.75, -8.192, 5.5], [-3.75, -3.295, 5.5], [-8.647, -13.089, 5.5], [-13.544, -13.089, 5.5], [-8.253, -6.908, 6.191], [-8.253, -2.01, 6.191], [-3.356, -6.908, 6.191], [-3.356, -2.01, 6.191], [-8.253, -11.804, 6.191], [-13.15, -11.804, 6.191], [-6.782, -6.283, 6.319], [-6.782, -1.386, 6.319], [-11.679, -6.283, 6.319], [-1.885, -1.386, 6.319], [-6.782, -11.18, 6.319], [-11.679, -11.18, 6.319], [-9.192, -6.017, 7.143], [-9.192, -1.12, 7.143], [-4.295, -6.017, 7.143], [-4.295, -1.12, 7.143], [-9.192, -10.914, 7.143], [-4.295, -10.914, 7.143], [-5.844, -5.825, 7.555], [-5.844, -0.928, 7.555], [-10.741, -5.825, 7.555], [-0.948, -0.928, 7.555], [-5.844, -10.722, 7.555], [-10.741, -10.722, 7.555], [-6.076, -9.189, 7.981], [-6.076, -4.292, 7.981], [-10.973, -9.189, 7.981], [-10.973, -4.292, 7.981], [-6.076, -14.086, 7.981], [-10.973, -14.086, 7.981], [-6.191, -6.736, 8.854], [-6.191, -1.839, 8.854], [-11.088, -6.736, 8.854], [-1.294, -1.839, 8.854], [-6.191, -11.633, 8.854], [-11.088, -11.633, 8.854], [-6.425, -8.278, 9.265], [-6.425, -3.381, 9.265], [-11.322, -8.278, 9.265], [-1.528, -3.381, 9.265], [-6.425, -13.175, 9.265], [-11.322, -13.175, 9.265], [-7.975, -8.481, 9.672], [-7.975, -3.584, 9.672], [-3.078, -8.481, 9.672], [-3.078, -3.584, 9.672], [-7.975, -13.378, 9.672], [-12.872, -13.378, 9.672], [-5.525, -8.657, 10.552], [-5.525, -3.76, 10.552], [-10.422, -8.657, 10.552], [-10.422, -3.76, 10.552], [-5.525, -13.554, 10.552], [-10.422, -13.554, 10.552], [-8.875, -8.873, 10.955], [-8.875, -3.976, 10.955], [-3.978, -8.873, 10.955], [-3.978, -3.976, 10.955], [-8.875, -13.77, 10.955], [-13.772, -13.77, 10.955], [-8.647, -5.522, 11.356], [-8.647, -0.625, 11.356], [-3.75, -5.522, 11.356], [-3.75, -0.625, 11.356], [-8.647, -10.418, 11.356], [-3.75, -10.418, 11.356], [-8.434, -7.971, 12.22], [-8.525, -3.082, 12.244], [-3.592, -7.965, 12.229], [-3.606, -3.058, 12.237], [-8.523, -12.84, 12.246], [-13.406, -12.866, 12.234], [-8.191, -6.422, 12.603], [-8.276, -1.538, 12.626], [-3.372, -6.426, 12.667], [-3.406, -1.515, 12.682], [-8.325, -11.288, 12.685], [-13.216, -11.324, 12.666], [-6.651, -6.113, 12.961], [-6.721, -1.349, 12.981], [-11.619, -6.225, 13.102], [-1.881, -1.296, 13.175], [-6.809, -11.031, 13.174], [-11.69, -11.088, 13.119], [-9.078, -6.047, 13.876], [-9.158, -1.119, 13.899], [-4.289, -6.111, 13.965], [-4.354, -1.144, 13.941], [-9.265, -10.826, 13.915], [-4.35, -11.0, 13.942], [-5.843, -5.856, 14.344], [-5.917, -0.97, 14.327], [-10.608, -5.854, 14.314], [-0.883, -0.943, 14.404], [-5.858, -10.751, 14.456], [-10.8, -10.718, 14.415], [-5.939, -9.234, 14.988], [-5.978, -4.341, 14.878], [-11.185, -9.228, 14.916], [-10.793, -4.297, 14.689], [-5.994, -14.111, 14.874], [-11.147, -14.138, 14.74], [-6.467, -6.789, 15.499], [-6.371, -1.902, 15.563], [-10.788, -6.752, 15.626], [-1.079, -1.891, 15.694], [-6.254, -11.688, 15.705], [-11.008, -11.72, 15.651], [-6.438, -8.253, 16.173], [-6.353, -3.407, 16.141], [-11.261, -8.191, 16.161], [-1.316, -3.452, 16.018], [-6.38, -13.224, 16.167], [-11.314, -13.237, 16.078], [-7.857, -8.775, 16.731], [-7.758, -3.816, 16.781], [-2.956, -7.871, 16.697], [-2.879, -3.637, 16.374], [-7.877, -13.555, 16.645], [-12.808, -13.232, 16.678], [-5.45, -8.137, 17.444], [-5.254, -3.485, 17.344], [-10.353, -8.78, 17.37], [-10.258, -3.936, 17.298], [-5.443, -13.509, 17.447], [-10.353, -13.839, 17.229], [-8.918, -9.479, 17.736], [-8.811, -4.497, 17.802], [-3.903, -8.295, 17.941], [-3.776, -2.818, 17.429], [-8.879, -14.444, 17.556], [-13.7, -13.84, 17.883], [-8.727, -6.12, 17.757], [-8.586, -0.761, 17.955], [-3.175, -2.968, 18.931], [-3.851, -1.269, 17.002], [-8.921, -11.094, 17.603], [-3.62, -9.884, 18.143], [-15.977, -17.374, 20.328], [-21.096, -14.576, 20.384], [-20.883, -26.3, 20.364], [-16.22, -23.26, 20.35], [-21.041, -20.439, 20.367], [-16.106, -20.42, 20.339], [-20.997, -17.556, 20.42], [-15.901, -14.484, 20.303], [-25.857, -26.383, 20.37], [-20.777, -23.418, 20.294], [-23.442, -18.78, 20.122], [-18.493, -14.42, 19.839], [-13.573, -13.065, 20.106], [-23.4, -23.999, 20.094], [-18.547, -21.864, 20.032], [-18.621, -19.103, 20.213], [-13.573, -16.07, 19.873], [-18.442, -11.898, 19.463], [-18.443, -25.027, 20.076], [-23.468, -21.452, 19.689], [-19.166, -17.429, 22.443], [-14.277, -14.544, 22.507], [-24.01, -26.218, 22.416], [-19.166, -23.34, 22.497], [-14.3, -20.368, 22.471], [-19.27, -20.478, 22.557], [-14.398, -17.412, 22.52], [-19.23, -14.52, 22.478], [-19.208, -26.314, 22.56], [-24.205, -23.337, 22.588], [-16.854, -18.921, 22.516], [-21.674, -16.031, 22.587], [-16.807, -13.103, 22.529], [-16.796, -24.848, 22.547], [-21.746, -21.961, 22.522], [-21.731, -18.954, 22.56], [-16.859, -15.94, 22.415], [-11.874, -13.07, 22.56], [-21.678, -24.79, 22.473], [-16.804, -21.842, 22.528], [-17.63, -20.395, 24.784], [-22.527, -17.456, 24.784], [-17.63, -14.518, 24.784], [-17.63, -26.271, 24.784], [-22.527, -23.333, 24.784], [-17.63, -17.456, 24.784], [-12.733, -14.518, 24.784], [-22.527, -26.271, 24.784], [-17.63, -23.333, 24.784], [-22.527, -20.394, 24.784], [-20.079, -18.926, 24.784], [-15.182, -15.987, 24.784], [-20.079, -13.049, 24.784], [-20.079, -24.802, 24.784], [-15.182, -21.864, 24.784], [-15.182, -18.925, 24.784], [-20.079, -15.987, 24.784], [-15.182, -13.049, 24.784], [-24.976, -24.802, 24.784], [-20.079, -21.864, 24.784], [-15.998, -17.456, 27.098], [-20.895, -14.518, 27.098], [-20.895, -26.271, 27.098], [-15.998, -23.333, 27.098], [-20.895, -20.395, 27.098], [-15.998, -20.394, 27.098], [-20.895, -17.456, 27.098], [-15.998, -14.518, 27.098], [-25.792, -26.271, 27.098], [-20.895, -23.333, 27.098], [-23.343, -18.926, 27.098], [-18.446, -15.987, 27.098], [-13.549, -13.049, 27.098], [-23.343, -24.802, 27.098], [-18.446, -21.864, 27.098], [-18.446, -18.925, 27.098], [-13.549, -15.987, 27.098], [-18.446, -13.049, 27.098], [-18.446, -24.802, 27.098], [-23.343, -21.864, 27.098]]}, "notes_on_the_results": {"warnings": ["The film lies on a reconstruction that, when bare, is 0.96 J/m² above the other. The work to part assumes that the face has time to rebuild as it's bared, and would be 1.37 J/m² if it hadn't. A film that is laid cold may stay on the lower reconstruction, where it takes 0.23 J/m² to part.", "The face's reconstructions come from short searches, so the film or the bare face may prefer yet another."], "why_null": "work_to_part_by_PET_MAD_J_per_m2 and given_back_as_sides_relax_J_per_m2 weren't calculated for the slabs that give the work to part."}, "run_times": ["search of a film's placings with PET-MAD (224 atoms): 381 s on 16 vCPUs (AMD EPYC).", "r²SCAN+rVV10 relaxation of a slab, 7 runs (80 to 224 atoms): 89 to 1,490 s each on 16 vCPUs (AMD EPYC, Intel Xeon).", "r²SCAN+rVV10 single point of a bare slab, 2 runs (144 atoms): 93 to 130 s each on 16 vCPUs (Intel Xeon).", "r²SCAN+rVV10 single point of a bare film in the DFT code, 2 runs (80 atoms): 105 to 289 s each on 16 vCPUs (AMD EPYC, Intel Xeon).", "r²SCAN+rVV10 single point of a joined cell, 2 runs (224 atoms): 153 to 162 s each on 32 vCPUs (Intel Xeon).", "r²SCAN+rVV10 single point of a crystal (12 atoms): 11 s on 16 vCPUs (Intel Xeon).", "HSE06 single point of a crystal (12 atoms): 13 s on 16 vCPUs (AMD EPYC).", "search of a film's placings with PET-MAD (224 atoms): 204 s on 16 vCPUs (AMD EPYC).", "r²SCAN+rVV10 relaxation of a joined cell (224 atoms): 389 s on 32 vCPUs (AMD EPYC).", "r²SCAN+rVV10 relaxation of a bare slab, 2 runs (144 atoms): 122 to 283 s each on 16 vCPUs (Intel Xeon).", "r²SCAN+rVV10 relaxation of a bare film in the DFT code, 2 runs (80 atoms): 270 to 489 s each on 16 vCPUs (AMD EPYC, Intel Xeon)."]}